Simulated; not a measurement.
{"property": "binding of a point defect to a dislocation", "host": "BAs", "host_structure": "zinc-blende", "dislocation": "90° Shockley partial", "burgers_vector": "1/6⟨112⟩, 1.95 Å long", "line": "⟨110⟩", "glide_plane": "{111}", "core": "B core", "form": "glide set, with the double-period reconstruction", "defect": "interstitial H", "series": ["Interstitials at the 90° Shockley partial (B core; double period) in BAs, by defect", "Interstitial H at the dislocations of BAs, by dislocation"], "definition": "The defect's energy in the perfect crystal less that at its best place found at the core, each over the same cell without it, so that a positive value means attraction. The defect is defined by the atoms added and removed, and may take any shape. The main value has the Fermi level at the middle of each method's own gap, and on each side the charge that HSE06 makes stable there, among those found. The cores' own bands keep their filling.", "cell": "A periodic cell of 576 atoms, 13.5 Å long along the line, has two straight dislocations of opposite sign, joined by a ribbon of intrinsic stacking fault. Each lies 17 Å from the nearest other, and the cell was strained to cancel its mean stress, except along the line. The two cores are chemically unlike, and can carry opposite charges, which shifts each one's electrostatic potential. One dislocation takes the defect.", "method": "Plane-wave PAW DFT in our DFT code, at 0 K, with no vibrations or spin–orbit coupling. Every run has a cutoff of 330 eV (the middle of its fade, and below the program's default for many elements), with our DFT code's larger frozen core for As, and Gaussian smearing of 0.01 eV. r²SCAN relaxed the structures, at its own lattice. The values in HSE06 and a dielectric-dependent r²SCAN hybrid (10.7% exact exchange, which is 1/ε∞ in r²SCAN) are single points on those. Each supercell's energy follows our DFT code's search for lower electronic states, magnetic ones included. The reference is a perfect supercell of 576 atoms with the same length along the line. Forces are under 0.02 eV/Å, at the k-point (¼, ¼, ¼). Charged cells have Kumagai and Oba's correction, with r²SCAN's static permittivity (a mean of 9.4), and the two cells are aligned by the potential at the atoms farthest from the cores. A charge counts only where our own test finds its carriers bound to the defect, and not spread through the cell or along a core. A carrier that only a hybrid's own relaxation would trap is missed.", "search": "At the core the learned potential PET-MAD made 96 relaxations, from unlike hollows and other places and from random leaps. At each charge of the main search another learned potential relaxed 76 starts. DFT relaxed 8 structures: the lowest of those, and at other charges its own lowest and some with a bond opened. The perfect crystal was searched likewise, with 15 in DFT.", "known_errors": "This kind of calculation missed its small check against measurements. In Si, r²SCAN binds neutral O 44% and neutral B 90% more strongly than measured, and neutral Au 53% more weakly, though measurements average over sites. A weaker check of sites, mostly against images of nitride alloys, passed with 9 of 10: in eight cases in GaN, AlN and diamond (four from one experiment) r²SCAN puts the solute on the observed side of the core, as its size alone would, and in GaN it picks the dislocation that gathers more Al, but not the one that gathers more Mg. Binding energies in other hosts, and the charge levels, are unchecked. In 15 repeats, a cell with 1.8 times the atoms changed r²SCAN's binding by 0.025 eV (3%) on average, and by up to 0.08 eV (20%) for a charged dopant in GaAs. In 5, a longer line changed it by 0.016 eV (1%) on average. In 29 random cases, two searches from different seeds, one twice as wide and neither with exchanges of atoms, gave main values within 0.05 eV in 25. For a vacancy and an interstitial in SiC they differed by 0.6 and 0.7 eV (19 and 66%). In 6 cases the energy at some charge differed by over 0.1 eV, so the other charges and the levels are less sure. On 67 bindings in 14 semiconductors, r²SCAN in VASP differed by 0.024 eV (2%) on average, and at most by 0.18 eV (43%), for Cu in InP. That leaves out five in which VASP ended in another spin state, and those in which it gave no value. In 58 tests of r²SCAN, PBEsol and RPBE on small cells, these settings gave forces within 0.5% of those at 600 eV with the default cores.", "doubts": ["A charged defect's binding here includes the electrostatic potential of a charged line, which depends on the distance to the other core, and in a real crystal on its screening.", "Some of these results are doubtful; see the notes after them."], "charge": {"at_the_core": 1, "in_the_perfect_crystal": 0}, "binding_energy_eV": {"r²SCAN": 1.81, "HSE06": 1.93, "dielectric-dependent r²SCAN hybrid": 1.88}, "agreement": "All find attraction. They span 0.12 eV, or 6% of their mean size.", "by_charge": {"+3": {"r²SCAN at the core": "leaves holes in a band", "r²SCAN in the perfect crystal": "not calculated"}, "+1": {"r²SCAN at the core": "2 B at 1.30–1.39 Å, 0.0 μB", "r²SCAN in the perfect crystal": "1 B + 1 As at 1.27–1.60 Å, 0.0 μB", "binding_eV": {"r²SCAN": 2.18, "HSE06": 2.22}}, "0": {"r²SCAN at the core": "changes the other dislocation's bonds, probably by passing carriers to it", "r²SCAN in the perfect crystal": "1 B at 1.21 Å, 1.0 μB"}, "−1": {"r²SCAN at the core": "changes the other dislocation's bonds, probably by passing carriers to it", "r²SCAN in the perfect crystal": "1 B at 1.20 Å, 0.0 μB"}}, "charge_levels": {"about": "Transitions between the charges that count, in eV above the perfect crystal's valence edge, so with no shallow, hydrogen-like ones. HSE06 has only the charges that r²SCAN makes stable, or nearly so, in or near its gap, at the core or in the crystal. The core's are given only within the window in which the clean core stays neutral, as judged by the clean array's bands and by opening a bond to trap two carriers.", "r²SCAN": {"crystal's_gap": 1.4, "in_the_perfect_crystal": {"+1/0": 0.33, "0/−1": 0.77}, "window": [0.11, 0.54], "at_the_core": "none found", "binding_eV_with_the_Fermi_level_at_the_window's_ends": [2.18, 1.97]}, "HSE06": {"crystal's_gap": 1.84, "in_the_perfect_crystal": {"+1/0": 0.63, "0/−1": 0.99}, "window": [0.13, 0.98], "at_the_core": "none found", "binding_eV_with_the_Fermi_level_at_the_window's_ends": [2.22, 1.87]}}, "by_place": {"about": "r²SCAN's binding at each unlike place that it relaxed, with the charge +1 there and in the perfect crystal.", "columns": ["x from the core's middle (Å)", "y", "the clean site's volume (% over the crystal's)", "nearest atoms", "binding (eV)"], "rows": [[-1.4, 0.0, -2.3, "2 B at 1.30–1.39 Å", 2.18], [1.5, 0.1, -2.1, "2 B at 1.30–1.40 Å", 2.17], [0.4, -0.5, 1.1, "1 B + 1 As at 1.35–1.68 Å", 1.69], [-0.4, -0.6, 0.8, "1 B + 1 As at 1.36–1.67 Å", 1.62]]}, "structures_in_r²SCAN": {"about": "Of the main states. Atoms are given in Å from the guest, with z along the line, and at the core y normal to {111}. The crystal's nearest neighbours are 2.07 Å apart. An interstitial's clean site is the six nearest atoms of the clean cell. A Löwdin charge depends on its basis, and suits only a comparison of the two places.", "clean_core": {"period_ang": 6.77, "in_6.77_ang_of_line": {"rings_of_3_4_5_or_7_atoms": {"5": 4, "7": 8}, "atoms_without_their_four_usual_neighbours": {"B bonded to 3 As and 1 B": 4}}, "shortest_and_longest_bonds_ang": {"B–As": [2.0, 2.22], "B–B": [1.79, 1.79]}, "least_and_greatest_bond_angle_deg": [91, 134]}, "at_the_core": {"ang_from_the_core's_middle": 1.4, "side": "level with its middle", "clean_site's_Voronoi_volume_percent_over_the_crystal's": -2.3, "electron's_potential_energy_at_the_clean_site_over_the_far_atoms'_eV": 0.78, "nearest_atoms": "2 B at 1.30–1.39 Å", "host_atoms_that_moved_over_0.3_bonds": 0, "Lowdin_charge_e": 0.08, "moment_added_to_the_cell_muB": 0.0, "charge_correction_eV": 0.09, "atoms": ["H 0.00 0.00 0.00", "B -1.25 0.14 -0.34", "B 1.17 0.15 0.74", "As 2.12 -0.69 -0.84", "As -2.06 -0.73 1.29", "As -1.39 2.16 -0.50", "As 1.42 2.14 1.08", "As 0.89 -0.71 2.60", "As -1.89 -0.72 -2.11", "B 0.53 2.81 -0.63", "B -1.07 -0.01 2.93", "B 1.60 -2.73 -0.58", "As -0.52 -3.39 -0.50", "B -1.66 -2.80 1.20", "As 1.52 2.11 -2.35", "B 2.15 0.15 -2.88"]}, "in_the_perfect_crystal": {"nearest_atoms": "1 B at 1.21 Å", "host_atoms_that_moved_over_0.3_bonds": 0, "Lowdin_charge_e": 0.04, "moment_added_to_the_cell_muB": 1.0, "guest's_Hirshfeld_moment_muB": 0.04, "relaxation_volume_from_the_cell's_pressure_ang3": 8.7, "atoms": ["H 0.00 0.00 0.00", "B 0.00 -1.21 0.00", "As 0.00 1.74 0.00", "As 0.99 -1.62 -1.72", "As 0.99 -1.62 1.72", "As -1.98 -1.62 0.00", "B 2.00 2.00 0.00", "B -1.00 2.00 -1.73", "B -1.00 2.00 1.73", "B 2.92 -0.85 -1.68", "B 2.92 -0.85 1.68", "B -2.92 -0.85 -1.69", "B -2.92 -0.85 1.69", "B 0.00 -0.85 -3.37", "B 0.00 -0.85 3.37", "As 2.92 1.23 -1.69", "As 2.92 1.23 1.69", "As -2.92 1.23 -1.68", "As -2.92 1.23 1.69", "As 0.00 1.23 -3.37", "As 0.00 1.23 3.37"]}}, "notes_on_the_results": {"doubts": ["In r²SCAN the clean cell would itself take up charge at that Fermi level, so the neutral line isn't the true reference there."]}, "run_times": ["r²SCAN relaxation of the host alone in the dipole's cell, with a search for lower electronic states, in our DFT code (576 atoms): 20 s on one H100.", "a search of a defect's sites and shapes, with the learned potential PET-MAD, 2 runs (576 atoms): 379 to 690 s each on 16 vCPUs (AMD EPYC 9755, Intel Xeon).", "r²SCAN relaxation of the defect in the dipole's cell, with a search for lower electronic states, in our DFT code, 8 runs (577 atoms): 21 to 46 s each on one H100.", "relaxations with a learned potential, and not DFT, 9 runs (577 atoms): 17 to 25 s each on one shared H100.", "HSE06 single point of the defect in the dipole's cell, with a search for lower electronic states, in our DFT code (577 atoms): 49 s on one H100.", "HSE06 single point of the host alone in the dipole's cell, with a search for lower electronic states, in our DFT code (576 atoms): 34 s on one H100.", "r²SCAN relaxation of carriers that the clean core traps, in the dipole's cell, with a search for lower electronic states, in our DFT code, 2 runs (576 atoms): 23 to 40 s each on one H100.", "dielectric-dependent r²SCAN hybrid single point of the defect in the dipole's cell, with a search for lower electronic states, in our DFT code (577 atoms): 44 s on one H100.", "dielectric-dependent r²SCAN hybrid single point of the host alone in the dipole's cell, with a search for lower electronic states, in our DFT code (576 atoms): 42 s on one H100.", "r²SCAN relaxation of the host alone in the perfect supercell, with a search for lower electronic states, in our DFT code (576 atoms): 20 s on one H100.", "r²SCAN relaxation of the defect in the perfect supercell, with a search for lower electronic states, in our DFT code, 15 runs (577 atoms): 21 to 86 s each on one H100.", "HSE06 single point of the defect in the perfect supercell, with a search for lower electronic states, in our DFT code, 3 runs (577 atoms): 36 to 38 s each on one H100.", "HSE06 single point of the host alone in the perfect supercell, with a search for lower electronic states, in our DFT code (576 atoms): 38 s on one H100.", "dielectric-dependent r²SCAN hybrid single point of the defect in the perfect supercell, with a search for lower electronic states, in our DFT code (577 atoms): 47 s on one H100.", "dielectric-dependent r²SCAN hybrid single point of the host alone in the perfect supercell, with a search for lower electronic states, in our DFT code (576 atoms): 47 s on one H100."]}